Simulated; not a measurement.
{"formula": "CH6Br3MnP", "space_group": "P1", "property": "magnetic ground state among collinear orders", "method": {"name": "r²SCAN+rVV10", "program": "dft", "known_error": "On insulators without a U in our tests, it told rightly whether a magnet has a net moment or is an antiferromagnet in 124 of 135, missed measured ordered moments by 0.4 μB on average, and gave an order to 9 of 22 that really have none. Its competing phases and elements may have used any of our builds. Put on one zero, their energies agreed within 0.13 meV per atom in nine of ten, but about one magnetic run in fifty ended in another state."}, "notes": ["The moments are spins alone, and a site's is that within a sphere whose radius is about 0.4 of its atom's shortest bond.", "A label such as Mn1 counts that element's sites, in the structure's order.", "Without a U, the gap in r²SCAN+rVV10 of a compound with moments on an open d shell can be several times too narrow."], "caution": "Some of these results are doubtful; see the notes after them.", "values": {"magnetic_order": "ferrimagnetic", "kind_of_order_is_decided_in_this_method": true, "net_moment_μB_per_formula_unit": 0.0, "site_moments_μB": {"Mn1": 4.46, "Mn2": 4.47, "Mn3": -4.47, "Mn4": -4.47}, "list_of_orders": [{"order": "spins opposed in all of the Mn2–Mn4 pairs at 3.26 Å, all of the Mn1–Mn1 pairs at 7.80 Å, all of the Mn1–Mn2 pairs at 8.55 Å and all of the Mn3–Mn4 pairs at 8.66 Å", "energy_meV_per_magnetic_atom": -29}, {"order": "spins opposed in all of the Mn2–Mn4 pairs at 3.26 Å, all of the Mn1–Mn1 pairs at 7.80 Å, all of the Mn1–Mn2 pairs at 8.55 Å and none of the Mn3–Mn4 pairs at 8.66 Å", "energy_meV_per_magnetic_atom": -29}, {"order": "spins opposed in all of the Mn2–Mn4 pairs at 3.26 Å, all of the Mn1–Mn1 pairs at 7.80 Å, none of the Mn1–Mn2 pairs at 8.55 Å and all of the Mn3–Mn4 pairs at 8.66 Å", "energy_meV_per_magnetic_atom": -29}, {"order": "the ground state's order (spins opposed in all of the Mn2–Mn4 pairs at 3.26 Å, none of the Mn1–Mn1 pairs at 7.80 Å, none of the Mn1–Mn2 pairs at 8.55 Å and none of the Mn3–Mn4 pairs at 8.66 Å)", "energy_meV_per_magnetic_atom": -29}, {"order": "parallel spins", "energy_meV_per_magnetic_atom": 0}]}, "structure": {"cell": {"a": 6.492, "b": 7.801, "c": 15.374, "alpha": 90.75, "beta": 85.93, "gamma": 87.45}, "sites": [["Mn", "1a", 0, 0, 0], ["Mn", "1a", 0.1252, 0.4983, 0.4997], ["Mn", "1a", 0.5002, 0.9973, 0.0007], ["Mn", "1a", 0.6274, 0.4961, 0.4999], ["C", "1a", 0.2533, 0.4796, 0.8795], ["C", "1a", 0.4301, 0.0167, 0.37], ["C", "1a", 0.7901, 0.0854, 0.7355], ["C", "1a", 0.9085, 0.5544, 0.2276], ["P", "1a", 0.2766, 0.9572, 0.2843], ["P", "1a", 0.3009, 0.5751, 0.7763], ["P", "1a", 0.7778, 0.4899, 0.1354], ["P", "1a", 0.8283, -0.0074, 0.6287], ["H", "1a", 0.1093, 0.4124, 0.8802], ["H", "1a", 0.1394, 0.6902, 0.7586], ["H", "1a", 0.3517, 0.8041, 0.2435], ["H", "1a", 0.2648, 0.0821, 0.2194], ["H", "1a", 0.2417, 0.5793, 0.9303], ["H", "1a", 0.3221, 0.45, 0.7092], ["H", "1a", 0.4252, 0.9172, 0.4192], ["H", "1a", 0.3682, 0.1382, 0.3987], ["H", "1a", 0.3806, 0.3885, 0.8908], ["H", "1a", 0.4832, 0.6644, 0.7732], ["H", "1a", 0.5886, 1.0306, 0.3435], ["H", "1a", 0.5808, 0.5719, 0.1357], ["H", "1a", 0.6574, 0.8994, 0.6092], ["H", "1a", 0.6528, 0.1714, 0.739], ["H", "1a", 0.8238, 0.513, 0.2868], ["H", "1a", 0.7496, 0.3126, 0.1361], ["H", "1a", 0.7698, 0.9836, 0.783], ["H", "1a", 0.8603, 0.1155, 0.5637], ["H", "1a", 0.9151, 0.6935, 0.2278], ["H", "1a", 0.9244, 0.1569, 0.7496], ["H", "1a", 0.8831, 0.5332, 0.057], ["H", "1a", 1.064, 0.4945, 0.2227], ["H", "1a", 1.0026, 0.8794, 0.6232], ["H", "1a", 1.0744, -0.0713, 0.3174], ["Br", "1a", 0.2259, 0.2362, 0.0762], ["Br", "1a", 0.2726, 0.0032, 0.8623], ["Br", "1a", 0.2487, 0.7655, 0.0702], ["Br", "1a", 0.3525, 0.7316, 0.5748], ["Br", "1a", 0.3997, 0.508, 0.3614], ["Br", "1a", 0.3775, 0.2606, 0.57], ["Br", "1a", 0.7447, 0.2418, 0.9446], ["Br", "1a", 0.7274, -0.0191, 0.1442], ["Br", "1a", 0.7736, 0.7658, 0.9254], ["Br", "1a", 0.8523, 0.4962, 0.6411], ["Br", "1a", 0.8733, 0.7457, 0.4429], ["Br", "1a", 0.9048, 0.2711, 0.4217]], "relaxed_in": "r²SCAN+rVV10", "starting_structure": "a calculated one from the Alexandria database"}, "ground_state": {"method": "r²SCAN+rVV10", "program": "dft", "energy_above_hull_meV_per_atom": 0}, "notes_on_the_results": {"notes": ["By their coarse meshes of k-points, the list's energies can be several meV off.", "The crystal's relaxation moved far from the starting structure.", "Its opposed Mn moments are equal, as in an antiferromagnet, and it counts as ferrimagnetic only because no symmetry relates their sites. Spins are opposed in all of the Mn2–Mn4 pairs at 3.23 Å and in all of the Mn1–Mn3 pairs at 3.25 Å.", "This is the lowest state found from 41 collinear starts. The list's distances and energies, per Mn, are from rougher runs with fewer k-points, on the structure relaxed from parallel spins. With the two compared states relaxed and with the full k-points, this state lies 30 meV per Mn below parallel spins. The list leaves out further states, from −29 up."]}}